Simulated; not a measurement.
{"formula": "Dy2O3", "space_group": "C2/m", "property": "point defect", "of": {"defect": "F on O's site", "site": ["O", "4i", 0.0287, 0, 0.6564]}, "method": {"name": "DD-RSH-CAM supercell at one k-point, with the atoms held where r²SCAN left them after a search in PBEsol, and corrected for its size", "program": "VASP 6.6.1, with our DFT code for the band gap and the permittivities, and pydefect 0.10.1 for the correction", "known_error": "Seventeen donors' levels were 0.19 eV from measured ones on average, but the six deeper than 0.1 eV were 0.4 off and the worst 1.7."}, "notes": ["Charges from +1 to −1 were calculated, in a supercell of 75 atoms whose images lie 10.2 Å apart. There, at one mean-value k-point, away from Γ, VASP relaxed eleven defect structures with PBEsol, and then, with r²SCAN, the best at each charge that the defect held. A relaxation stops, often at its first step in the second functional, once it is predicted to gain under 4 meV more in the first or 8 meV in the second, and that gain is counted. One that runs out of steps may have up to 50 meV left. The size correction (after Kumagai and Oba) uses a static permittivity of 18 to 28 by axis. Of three sites it is on the one that is lowest at a charge of +1, by 0.06 and 0.07 eV in PBEsol. Its other charges were started only there, and on another site its levels may differ. Of the five sites that O has, only three were calculated.", "VASP then ran DD-RSH-CAM on two of the defect's structures and on the perfect cell, with the atoms held. Those are the states that were stable in r²SCAN or might become so, and the hybrid hasn't tested any other charge. The valence-band top is the perfect cell's highest level, moved by r²SCAN's step from its k-point to the true top, and the gap of 6.8 eV is DD-RSH-CAM's by our DFT code. The 4f electrons of Dy are held in the core, so any band edge, level or trapping that they would bring is left out. DD-RSH-CAM's share of exact exchange falls from 100% at short range to 24% at long range, which is the inverse of the crystal's electronic permittivity, and is half way between at 0.3 Å.", "Only the nearest neighbours are listed, so longer bonds may be left out.", "In our tests on nine oxides of Zn, Cd or main-group metals, DD-RSH-CAM's gap was always wider than the measured one, by 0.7 eV on average. So this gap may be too wide, and levels may lie nearer one edge or both than is given.", "The remaining notes are on the crystal's structure and ground state.", "Dy is calculated as trivalent, with its 4f electrons held in the core, so their moment and levels are left out. Its PAW file is pslibrary's, regenerated with an added f projector that was set by agreement with VASP.", "The gap in r²SCAN is usually too narrow, but the 4f levels that are left out, above all Pr's and Tb's, can really lie inside a wide gap, and make the real one narrower still."], "caution": "Some of these results are doubtful; see the notes after them.", "structure": {"cell": {"a": 13.91, "b": 3.486, "c": 8.596, "beta": 100.07}, "sites": [["Dy", "4i", 0.135, 0, 0.487], ["Dy", "4i", 0.1907, 0, 0.1373], ["Dy", "4i", 0.4669, 0, 0.1869], ["O", "2a", 0, 0, 0], ["O", "4i", 0.0287, 0, 0.6564], ["O", "4i", 0.2941, 0, 0.3764], ["O", "4i", 0.3251, 0, 0.0299], ["O", "4i", 0.3721, 0, 0.7175]], "relaxed_in": "r²SCAN", "starting_structure": "a calculated one from the Open Quantum Materials Database"}, "values": {"host_band_gap_eV": 6.83, "stable_charges": null, "transition_levels": [{"charges": "+1/-1", "above_valence_band_eV": null, "below_conduction_band_eV": null}]}, "ground_state": {"method": "r²SCAN", "program": "our DFT code", "energy_above_hull_meV_per_atom": 27, "magnetic_order_without_4f_moments": "none"}, "notes_on_the_results": {"notes": ["As the Fermi level rises through the gap, the defect's charge seems to go from +1 to −1. (+1/−1) isn't settled: at a charge of 0, the search for a trapped electron found only one that has at most a quarter of its orbital on any one atom, and whose depth this method can't give. Whatever that state's energy, the charges +1 and −1 cross 6.16 eV above the valence-band top and 0.67 eV below the conduction-band bottom, so the donor level is at least that deep. The charge of −1 may not be stable at all, since the state at a charge of 0 may lie lower.", "Counting from the valence-band top, the study from r²SCAN's energies, in HSE06's gap of 5.6 eV, has (+1/−1) unsettled at 5.29 eV.", "At a charge of +1, it has 4 Dy at 2.30 to 2.60 Å and 1 O at 2.63 Å, where O had 4 Dy at 2.20 to 2.39 Å and 1 O at 2.67 Å. At a charge of −1, it has 4 Dy at 2.20 to 2.55 Å and 1 O at 2.73 Å, where O had 4 Dy at 2.20 to 2.39 Å and 1 O at 2.67 Å, and lies 0.3 Å off the site.", "At a charge of −1 the extra electrons spread widely from each of the search's usual starting structures that settled in PBEsol, whose conduction band lies too low. So four distorted starting structures were relaxed again at a k-point where that band lies 0.20 eV higher. The lowest structure that kept those electrons localised was relaxed in r²SCAN at the usual k-point, and kept them there too.", "The remaining notes are on the crystal's structure and ground state.", "The crystal lies 27 meV per atom above another structure of this formula, one from the Materials Project in space group Ia-3."]}, "run_times": {"this_property": ["Our DFT code, r²SCAN DFPT permittivity and Born charges with their ground state (15 atoms, 60 k-points, 80-point k-mesh for the field's response in a reduced basis, 192-point k-mesh for the sum of the electric susceptibility): 1.7 min on 16 vCPUs (AMD EPYC).", "Our DFT code, RPA@r²SCAN dielectric matrix at one q-point with its ground state (15 atoms, 3 k-points, 856 empty bands, 150 eV screening cutoff): 15 s on 16 vCPUs (AMD EPYC).", "Our DFT code, DD-RSH-CAM single point (15 atoms, 36 k-points): 59 s on 16 vCPUs (AMD EPYC).", "Our DFT code, DD-RSH-CAM's screened stand-in single point with band energies (15 atoms, 36 k-points, bands at 4 k-points): 1.8 min on 16 vCPUs (AMD EPYC).", "Our DFT code, r²SCAN single point (15 atoms, 60 k-points): 9 s on 4 vCPUs (AMD EPYC).", "Our DFT code, HSE06 single point with band energies (15 atoms, 36 k-points, bands at 4 k-points): 94 s on 16 vCPUs (AMD EPYC).", "Our DFT code, r²SCAN single point with band energies (15 atoms, 108 k-points, bands at 4 k-points): 11 s on 4 vCPUs (AMD EPYC).", "Our DFT code, r²SCAN DFPT Γ-point phonons, permittivity and Born charges with their ground state (15 atoms, 60 k-points, 80-point k-mesh for the field's response in a reduced basis, 192-point k-mesh for the sum of the electric susceptibility): 12 min on 16 vCPUs (Intel Xeon).", "pydefect, finite-size charge corrections, 20 runs: 2 to 4 s each on 4 vCPUs, summing to 48 s.", "Its runs, timed or not, include those on the perfect crystal, and the semilocal search for the defect's structures."]}}